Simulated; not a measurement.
{"formula": "RhCu", "space_group": "R-3m", "property": "magnetocrystalline anisotropy and orbital moments", "method": {"name": "r²SCAN with spin–orbit coupling, in the projected form, by second variation, summed by tetrahedra", "program": "dft", "known_error": "On 20 ferromagnetic metals in our tests, given their measured structures and orders, it had the measured easy direction for 16 and the anisotropy constant within a factor of two for 10, but another order can reverse its sign. r²SCAN has no unique form for spins that can tilt. On 60 random magnets with small cells, in the DFT code but with smearing, older PAW data and coarser k-meshes, the spin–orbit part in its multicollinear form, which we trust less, differed from the projected form's by a median of 21%, and had the other sign for 6. In the projected form, second variation came within 10% of self-consistent runs for 56 of the 58 of those that had both."}, "notes": ["The anisotropy is for 0 K, and includes the dipolar energy. We haven't tested the orbital moments against measurements."], "caution": "The crystal's structure or ground state is in some doubt; see the notes after the results.", "values": {"anisotropy_constant_MJ_per_m3": -8.16, "anisotropy_energy_meV_per_magnetic_atom": -1.3, "easy_plane_at_right_angles_to": "c", "direction_is_clear_of_the_k_point_error": true, "spin_magnetisation_T": 0.19, "orbital_moments_μB": {"spins along c": {"Rh": 0.019, "Cu": 0.004}, "spins along a": {"Rh": 0.051, "Cu": 0.002}}}, "structure": {"cell": {"a": 2.646, "c": 12.688}, "sites": [["Rh", "3a", 0, 0, 0], ["Cu", "3b", 0, 0, 0.5]], "relaxed_in": "r²SCAN", "starting_structure": "a calculated one from the Materials Project"}, "ground_state": {"method": "r²SCAN", "program": "dft", "energy_above_hull_meV_per_atom": 62, "magnetic_order": "ferromagnetic", "kind_of_order_is_decided_in_this_method": false}, "notes_on_the_results": {"notes": ["Spin–orbit coupling is added to the collinear state by second variation. In r²SCAN the spin moments within atomic spheres are Rh 0.37, Cu 0.08 μB.", "The spins lie in the plane at right angles to c. Along c they cost 1.31 meV per magnetic atom more, so K = −8.16 MJ/m³, to within about 1.46 from the k-points and how they are summed.", "In meV per magnetic atom, the energy along a less that along c is made of −0.84 from spin–orbit coupling in second variation with smearing, −0.47 from removing the smearing and +0.00 from the dipolar fields between the atoms (without a sample's shape). Half the change in each element's spin–orbit energy is Rh −0.81, Cu +0.03. That splits what two elements cause together equally between them, and would add up to the first part if second order were exact. The shares leave out what removing the smearing adds, so they are at best a rough guide to which element causes the anisotropy.", "Orbital moments are means over a site's atoms, projected on orthogonalised (Löwdin) atomic orbitals, in second variation, and positive where parallel to the atom's spin.", "The anisotropy field 2|K|/M would be 105.2 T, but no field, magnetic hardness or energy product is given as a value where μ₀M is under 0.2 T.", "The dipolar part is summed over the spin density of the run without spin–orbit coupling. It leaves out each atom's field on itself, taking an atom to be all the points that lie nearest to it.", "In its projected form, r²SCAN sees the spin density only along the direction that is being tested, so a tilt of the spins away from that direction has no exchange field.", "The finest k-mesh has 37,044 points. The directions' energies are summed on it by tetrahedra, which have no smearing but converge more slowly with the k-mesh. The density, the spin and orbital moments and the elements' shares have a Gaussian smearing of 0.1 eV. The PAW data and the cutoff, of 495 eV, are the defaults of the DFT code.", "The remaining notes are on the crystal's structure and ground state.", "Another structure of this formula, one from Alexandria in space group P4/nmm, lies 27 meV per atom below the crystal.", "The magnetic order is undecided, since the lowest states are too close to rank with confidence. DFT often gives a metal weak moments that the real one lacks, so this one's may not be real.", "The ground state leaves out spin–orbit coupling, which is strong on Rh, and can change or remove the moments, and with them the order and any gap."]}, "run_times": {"this_property": ["r²SCAN single point (2 atoms, 1,372 k-points, spin-polarised): 4 s on 4 vCPUs (Intel Xeon).", "NumPy and SciPy, dipolar sum over the spin density: 1 s on 4 vCPUs (Intel Xeon).", "r²SCAN single point with force-theorem magnetic anisotropy, continued from the converged state, 2 runs (2 atoms, 1,372 k-points, spin-polarised): 27 s (10,976-point k-mesh for the non-self-consistent bands) and 52 s (37,044-point k-mesh for the non-self-consistent bands) on 4 vCPUs (Intel Xeon).", "Together these used 5.6 vCPU-minutes."]}}